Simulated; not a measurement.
{"formula": "C2H4CdN8O2", "space_group": "P-1", "property": "point defect", "of": {"defect": "O vacancy", "site": ["O", "2i", 0.1465, 0.4175, 0.6959]}, "method": {"name": "r²SCAN+rVV10 supercell at one k-point, searched from several starting structures in PBEsol, corrected for its size, and set against HSE06's band edges", "program": "VASP 6.6.1, with our DFT code for the band edges and the permittivity, and pydefect 0.10.1 for the correction", "known_error": "Seven anion vacancies' levels were 0.6 eV from measured ones on average; formation energies were 0.5 eV off for Schottky and Frenkel pairs, nearly all in halides, and a like calculation of neutral oxygen vacancies was 0.8 eV off."}, "notes": ["Charges from +2 to −2 were calculated, in a supercell of 136 atoms whose images lie 8.9 Å apart. There, at one mean-value k-point, away from Γ, VASP relaxed 16 defect structures with PBEsol, and then, with r²SCAN+rVV10, the best at each charge that the defect held. A relaxation stops, often at its first step in the second functional, once it is predicted to gain under 4 meV more in the first or 8 meV in the second, and that gain is counted. One that runs out of steps may have up to 50 meV left. The size correction (after Kumagai and Oba) uses a static permittivity of 4.8 to 5.8 by axis. Of three sites it is on the one that is lowest at a charge of 0, by 0.19 and 0.27 eV in PBEsol. Its other charges were started only there, and on another site its levels may differ. Of the four sites that O has, only three were calculated.", "The remaining notes are on the crystal's structure and ground state.", "The gap in r²SCAN+rVV10 is typically 20 to 30% too narrow, by our tests."], "caution": "Some of these results are doubtful; see the notes after them.", "values": {"host_band_gap_eV": 4.85, "stable_charges": [2, 0], "transition_levels": [{"charges": "+2/0", "above_valence_band_eV": 1.64, "below_conduction_band_eV": 3.21}], "formation_energy_with_fermi_level_at_valence_band_top_eV": {"+2": -1.95, "+1": 0.36, "0": 1.32}, "formation_energy_with_fermi_level_in_mid_gap_eV": 1.32, "growth_for_these_energies": {"chemical_potentials_from_elements_at_0_K_eV": {"O": -2.47}, "in_equilibrium_with": ["the phases into which the crystal would decompose, in its place", "solid CdO from the Materials Project", "solid CdCO₃ from the Materials Project", "solid C₃H₆N₆", "solid NH₄CH₂O₂N from the Materials Project"]}}, "structure": {"cell": {"a": 6.518, "b": 8.926, "c": 13.06, "alpha": 75.16, "beta": 81.02, "gamma": 68.21}, "sites": [["Cd", "2i", 0.2316, 0.4733, 0.2798], ["Cd", "2i", 0.2362, 0.9959, 0.2104], ["C", "2i", 0.2355, 0.642, 0.0382], ["C", "2i", 0.2417, 0.4796, 0.0364], ["C", "2i", 0.2603, 0.9807, 0.4533], ["C", "2i", 0.2649, 0.8175, 0.4552], ["O", "2i", 0.1465, 0.4175, 0.6959], ["O", "2i", 0.1464, 0.9507, 0.7475], ["O", "2i", 0.3687, 0.1153, 0.812], ["O", "2i", 0.3789, 0.6167, 0.7525], ["N", "2i", 0.2204, 0.6863, 0.13], ["N", "2i", 0.2239, 0.3714, 0.1262], ["N", "2i", 0.2248, 0.8395, 0.1013], ["N", "2i", 0.2369, 0.2378, 0.0945], ["N", "2i", 0.2407, 0.8852, 0.9976], ["N", "2i", 0.2477, 0.1987, 0.4951], ["N", "2i", 0.2479, 0.7627, 0.9553], ["N", "2i", 0.249, 0.0456, 0.5362], ["N", "2i", 0.2557, 0.5755, 0.5], ["N", "2i", 0.2569, 0.2241, 0.3916], ["N", "2i", 0.2622, 0.2637, 0.9905], ["N", "2i", 0.2584, 0.6978, 0.5398], ["N", "2i", 0.266, 0.4158, 0.9514], ["N", "2i", 0.2608, 0.6196, 0.3966], ["N", "2i", 0.2642, 0.0895, 0.362], ["N", "2i", 0.2668, 0.7722, 0.3651], ["H", "2i", 0.1875, 0.9786, 0.67], ["H", "2i", 0.1994, 0.4282, 0.6209], ["H", "2i", 0.228, 0.3051, 0.7341], ["H", "2i", 0.2296, 0.8327, 0.7724], ["H", "2i", 0.315, 0.6276, 0.6864], ["H", "2i", 0.2901, 0.0453, 0.8019], ["H", "2i", 0.3269, 0.5397, 0.8087], ["H", "2i", 0.3243, 0.1335, 0.8847]], "relaxed_in": "r²SCAN+rVV10", "starting_structure": "a measured one from the Crystallography Open Database"}, "ground_state": {"method": "r²SCAN+rVV10", "program": "our DFT code", "energy_above_hull_meV_per_atom": 214, "magnetic_order": "none"}, "notes_on_the_results": {"notes": ["Aligned by the mean electrostatic potential, HSE06's valence-band top lies 0.37 eV below r²SCAN+rVV10's, and its conduction-band bottom 0.52 eV above r²SCAN+rVV10's, whose gap is 3.96 eV with the supercell's settings. Unless it is said below, a deep level stays put while those edges move, so its depth changes by that edge's shift.", "The level (+2/0) takes more than one electron at once (negative U), and there the charge +1 lies 0.67 eV higher.", "At a charge of 0, its 2 nearest H (at first 0.98 Å away) move about 0.6 Å inwards, and two H have formed a bond of 0.74 Å. At a charge of +2, one H atom nearby moves 1.1 Å away from the site, and then has 1 N at 1.02 Å, while one other H atom moves 1.1 Å away from the site, and 6 atoms have between them formed 2 H–O bonds of 0.97 to 1.05 Å and 1 H–N bond of 1.02 Å.", "By these energies the crystal can't form from H₂, N₂ and O₂ at 1000 K and 1 bar (−0.71 eV for H, −1.03 eV for N and −1.10 eV for O), so, of the growths that its competing phases allow, the one that needs the least of those gases is taken, whether or not it is the best. These energies put the crystal 201 meV per atom above its competing phases of other formulas, so it is taken as level with them, which narrows the chemical potentials' range or fixes them.", "With the Fermi level less than 0.98 eV above the valence-band top its energy is below zero, so it would form until it had pushed the Fermi level back. No growth is in equilibrium with so unstable a crystal. Its own atoms' chemical potentials are on average 0.20 eV higher than those that are used, and one element's may be many times that, which would shift the formation energies, but not the levels.", "Only the nearest neighbours are listed, so longer bonds may be left out. HSE06 often makes so wide a gap too narrow, by a few tenths of an eV or, in the widest, by over 2 eV, so levels may lie further from one edge or both than is given, and one just inside the true gap may be missed. The edges' error also passes into the formation energies of charged states, and of those with a shallow or localised carrier."]}, "run_times": {"this_property": ["Our DFT code, r²SCAN single point, 2 runs (68 atoms): 10 s (18 k-points) and 26 s (72 k-points) on 16 vCPUs (AMD EPYC).", "Our DFT code, r²SCAN single point with band energies, 3 runs (68 atoms): from 19 s (32 k-points, bands at 4 k-points) to 34 s (18 k-points, bands at 70 k-points) on 16 vCPUs, summing to 84 s.", "Our DFT code, HSE06 single point with band energies (68 atoms, 12 k-points, bands at 1 k-point): 3.1 min on 32 vCPUs (Intel Xeon).", "Our DFT code, r²SCAN DFPT Γ-point phonons, permittivity and Born charges with their ground state (68 atoms, 18 k-points, further k-points of its own for the field's response): 3.7 min on 16 vCPUs (AMD EPYC).", "pydefect, finite-size charge corrections, 13 runs: 2 to 4 s each on 4 vCPUs, summing to 37 s.", "Its runs, timed or not, include those on the perfect crystal, and any on an element, but not those behind its hull of competing phases."]}}